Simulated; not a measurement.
{"formula": "C2H2AgN7O4", "space_group": "P2_12_12_1", "property": "relaxed structure and formation energy", "method": {"name": "r²SCAN+rVV10", "program": "dft", "known_error": "On molecular and organic crystals with hydrogen in our tests, none with a Hubbard U, it put 14 formation energies 0.1 eV per atom below their measured enthalpies, and made volumes 5% too small, on average. Its competing phases and elements may have used any of our builds. Put on one zero, their energies agreed within 0.13 meV per atom in nine of ten, but about one magnetic run in fifty ended in another state."}, "notes": ["The hull is built from a list of measured and predicted phases of these elements, in the same method. Most of those were relaxed by a learned potential and then loosely by DFT, which in a few left the potential's cell as it was.", "In our tests the cohesive energies of 22 transition metals missed by 0.4 eV per atom on average, and a compound carries its elements' errors in proportion.", "An organic compound can lie far above the hull and still keep, since its bonds change only over high barriers.", "The groups are judged by their atoms' distances, and leave out bonds to metals.", "A label such as C1 counts that element's sites, in the structure's order.", "The formation energy is relative to fcc Ag, graphite, O₂ molecules, N₂ molecules and H₂ molecules.", "Our list of phases has no other structure of this formula, so none was compared.", "r²SCAN+rVV10 puts Cu's and Ag's filled d levels too high, so such a compound's gap is typically 0.6 to 1.1 eV too narrow, and can close."], "structure": {"cell": {"a": 5.563, "b": 8.473, "c": 14.92}, "sites": [["Ag", "4a", 0.2555, 0.0961, 0.439], ["C", "4a", 0.2423, 0.1413, 0.1599], ["C", "4a", 0.2377, 0.7116, 0.6967], ["O", "4a", 0.0633, 0.4105, 0.6814], ["O", "4a", 0.1677, 0.7768, 0.1754], ["O", "4a", 0.2287, 0.488, 0.8607], ["O", "4a", 0.2325, 0.6365, 0.9806], ["N", "4a", 0.0117, 0.0434, 0.0319], ["N", "4a", 0.0142, 0.3053, 0.0789], ["N", "4a", 0.0439, 0.5356, 0.1561], ["N", "4a", 0.091, 0.1587, 0.0897], ["N", "4a", 0.1204, 0.3821, 0.1449], ["N", "4a", 0.1834, 0.4717, 0.4327], ["N", "4a", 0.2268, 0.6363, 0.1711], ["H", "4a", 0.1423, 0.6688, 0.7544], ["H", "4a", 0.1828, 0.9713, 0.6778]], "relaxed_in": "r²SCAN+rVV10", "before_relaxation": {"source": "a measured one from the Crystallography Open Database", "space_group": "P2_12_12_1", "cell": {"a": 5.579, "b": 8.531, "c": 15.405}, "sites": [["Ag", "4a", 0.247, 0.0956, 0.4402], ["C", "4a", 0.2413, 0.1404, 0.164], ["C", "4a", 0.2455, 0.7152, 0.6996], ["O", "4a", 0.0592, 0.4191, 0.6805], ["O", "4a", 0.1769, 0.771, 0.1728], ["O", "4a", 0.232, 0.4883, 0.8655], ["O", "4a", 0.2494, 0.6358, 0.9819], ["N", "4a", 0.0273, 0.0414, 0.0345], ["N", "4a", 0.0266, 0.3029, 0.0806], ["N", "4a", 0.0457, 0.5336, 0.1559], ["N", "4a", 0.1009, 0.1567, 0.0931], ["N", "4a", 0.1245, 0.3781, 0.1468], ["N", "4a", 0.1702, 0.4729, 0.4341], ["N", "4a", 0.2333, 0.6304, 0.1694], ["H", "4a", 0.1642, 0.6862, 0.7498], ["H", "4a", 0.1864, 0.951, 0.684]]}}, "values": {"formation_energy_eV_per_atom": 0.179, "energy_above_hull_meV_per_atom": 803, "cohesive_energy_eV_per_atom": 4.09, "band_gap_eV": 2.9, "gap_is_direct": true, "least_direct_gap_eV": 2.9, "density_g_per_cm3": 2.8, "volume_Å3_per_atom": 10.99, "magnetic_order": "none", "covalent_groups_of_non_metals_per_formula_unit": {"C2H2N7O4": 1}, "dimensions_of_bonding": 2, "is_polar": false, "nearest_neighbours_Å": {"C–H": 1.07, "O–N": 1.23, "N–N": 1.32, "Ag–N": 2.24}, "neighbours": {"Ag": "3 N (1 at 2.24, 1 at 2.25 and 1 at 2.90 Å) and 3 O (1 at 2.35, 1 at 2.48 and 1 at 2.99 Å) [2 more N at 3.04 to 3.11 Å]", "C1 and C2": "1 H at 1.07 Å, 1 N at 1.35 to 1.36 Å and 1 C at 1.37 Å (N–C–C 105°)", "O1": "1 N at 1.24 Å and 1 Ag at 2.48 Å (N–O–Ag 124°)", "O2 and O3": "1 N at 1.23 to 1.24 Å", "O4": "1 N at 1.25 Å and 2 Ag at 2.35 and 2.99 Å", "N1 and N3": "2 N at 1.35 to 1.38 Å (109 to 113° apart) and 1 Ag at 2.24 to 2.25 Å", "N2": "2 N at 1.32 Å (103° apart) and 1 Ag at 2.90 Å", "N4 and N5": "2 N at 1.32 to 1.38 Å and 1 C at 1.35 to 1.36 Å", "N6 and N7": "2 O at 1.23 to 1.25 Å and 1 N at 1.35 Å", "H1 and H2": "1 C at 1.07 Å"}, "lowest_mixture_of_other_formulas": [{"formula": "N2", "space_group": "P4_2/mnm", "share_of_atoms": 0.396, "formation_energy_eV_per_atom": -0.047, "structure_is_from": "the Materials Project"}, {"formula": "CO2", "space_group": "Pa-3", "share_of_atoms": 0.25, "formation_energy_eV_per_atom": -1.384, "structure_is_from": "the Materials Project"}, {"formula": "NH4HCO3", "space_group": "Pccn", "share_of_atoms": 0.208, "formation_energy_eV_per_atom": -0.965, "structure_is_from": "the Materials Project"}, {"formula": "C3H3O3N3", "space_group": "C2/c", "share_of_atoms": 0.083, "formation_energy_eV_per_atom": -0.711, "structure_is_from": "the Materials Project"}, {"formula": "Ag", "share_of_atoms": 0.062}], "energy_above_that_mixture_meV_per_atom": 803}, "measured": ["Measured at 173 K: a = 5.579 Å, b = 8.531 Å and c = 15.405 Å (Journal of the American Chemical Society, 2012; COD 4119052). The relaxed volume is 4.1% smaller. In the measured cell, the relaxed fractional coordinates put every atom but H within 0.10 Å of its measured place, and every H within 0.21 Å. A measured place of H is often rough, above all where it was found with X-rays, which hardly see H and put it too near the atom that it is bonded to.", "Measured: volume 11.46 Å³/atom (173 K, diffraction)."], "notes_on_the_results": {"notes": ["DFT reaches this structure both by itself and after a learned potential has taken the relaxation's first steps. No distortion of lower symmetry was looked for, except any that an order of spins or orbitals brings, so the crystal may be unstable against one.", "Through its 3 O, Ag shares corners with 2 Ag (Ag–O–Ag 104°). That count leaves out C and N.", "The strongest bonds, judged by their lengths, form layers, and the shortest contact between those is O–H at 2.26 Å. Between atoms other than H it is O–O at 2.90 Å.", "No moments survive from a start with parallel spins.", "The band gap is direct, at Γ."]}, "run_times": {"relaxation_and_ground_state": ["The learned potential PET-MAD, first guess at the structure, which DFT may not use (64 atoms): 52 s on 4 vCPUs (AMD EPYC).", "r²SCAN+rVV10 single point, 2 runs (64 atoms, 12 k-points, spin-polarised): 67 s to 2.7 min each on 4 vCPUs.", "r²SCAN+rVV10 relaxation, 4 runs (64 atoms): from 20 s (12 k-points, 6 steps) to 68 s (12 k-points, 16 steps) on 16 vCPUs, summing to 2.8 min.", "r²SCAN+rVV10 single point with band energies, 2 runs (64 atoms, 12 k-points): 11 s (bands at 4 k-points) and 30 s (bands at 36 k-points) on 16 vCPUs (AMD EPYC).", "Together these used 74 vCPU-minutes."]}}